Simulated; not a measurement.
{"series": "XPS lines: interstitial H in a stack of amorphous Al₂O₃ on amorphous SiO₂, by its depth at interface 2, amorphous Al₂O₃ over amorphous SiO₂", "what_changes": "its depth. The atom with the hole differs too, as each member says", "about": "These values are gathered from the members' own records, and the series may have further members that aren't given here. A pair of members is compared in the methods that have both. The methods disagree on it if two put it in opposite orders, each by more than any stated margin, and it's otherwise too close to tell if one is within that margin. Signs are counted likewise. A percentage is null where the mean size is within the margin. Agreement between methods doesn't show that they're right.", "quantities": [{"quantity": "the change that the defect makes in an atom's O 1s binding energy, in eV, with the defect in charge −1", "methods_and_checks": ["XPS binding energies by ΔSCF in VASP 6.6.1, with plane waves to 420 eV and PAW potentials, in the screened hybrid HSE06, the meta-GGA r²SCAN and the GGA PBEsol, each self-consistent. A binding energy is the total energy with one core electron taken from one atom, less the ground state's, with the atoms held. The valence electrons relax about the hole. The hole is spherical and has no spin, and the other core electrons are frozen, so there are no multiplets, spin–orbit splittings, satellites or widths. The structures were relaxed beforehand in our DFT code's HSE06. The runs have the one k-point (¼, ¼, ¼). The electron leaves the cell, and the hole's periodic images are removed by this study's own solution of Komsa and Pasquarello's model, with the layers' calculated optical permittivities. That leaves a lone hole at its nearest interface, with the thick layer on each side going on for ever, and with any layer of under 8.5 Å between them as it is. No layer has free carriers. The defect has the lowest form that a search found near its site, from starts that were built by rule or proposed by learned potentials. It's named as it was built, and its bonds show what it became. Only a few of the added and near atoms have a hole. Most near ones were picked for a bond to an added atom or for the largest change of their potential in our DFT code, so they aren't typical. Each charge has the spin that a search for lower electronic states found in our DFT code, and keeps it with the hole. Of the charges that stayed at the defect, those given are up to three that HSE06 has lowest as the Fermi level crosses the gap of amorphous Al₂O₃, with the one at its top, and the neutral one of a bare O vacancy. None under −4 was tried, and those over +4 only for some impurities and added protons. The defect's own images are removed by that model too, with static permittivities, and its cell is lined up with the clean stack at the far atoms. Each binding energy is calculated as a difference from the same line in a gas, and put on an absolute scale by the measured O 1s at 539.9 eV in H₂O (as given in Huang, J. Chem. Theory Comput., 20, 7990, 2024). A shift uses no measured value. The valence edge of amorphous Al₂O₃ is its bulk's, at the layer's middle in the clean stack, in each functional's own bands, and a crystal's includes spin–orbit coupling. Its distance from this cell's last filled level is our DFT code's, with r²SCAN's for PBEsol. A measurement from the Fermi level is higher by that level's height over the edge. Against measurements, this study's HSE06 values (r²SCAN's at metals) were off on average by 0.32 eV (28.4%) in 55 shifts of atoms at interfaces or defects (with the right sign in 50 of the 51 of 0.3 eV or more), 0.33 eV (12.1%) in 16 shifts between layers (with the right sign in 16 of the 16 of 0.3 eV or more) and 0.42 eV (42% of a typical shift of 1 eV) in 38 lines counted from another element's or from a metal's Fermi level. Our marks are 25% with nine right signs in ten for each of the first two groups, and 0.5 eV for the third. By those, the first misses. Without GeO₂'s values, whose miss led us to change Ge's PAW file, the first group was 0.29 eV (26.6%) off, and the first misses. 49 more measured values have no calculated one. A measured peak's assignment to a bonding is itself often inferred, and some were measured on another shell, as Ga's and Ge's 3d. Of the shifts in the first two groups, O's 12 were 0.50 eV (32.1%) off. As a test of the frozen core, HSE06's shifts between gas molecules were set against all-electron ΔSCF in PySCF: O 1s was, on average over 15 shifts, 0.02 eV (1%) off. Each value is one atom's, in one small model, and atoms of one bonding differ by a few tenths of an eV in a glass. The core is frozen but for the hole."], "members": [{"member": "interstitial H, 4.5 Å into the amorphous SiO₂ from interface 2: O184, 2.3 Å from the defect's centre, with bonds to two Si", "HSE06": -2.7, "r²SCAN": -2.67, "PBEsol": -2.57}, {"member": "interstitial H, 4.5 Å into the amorphous SiO₂ from interface 2: O209, 2.7 Å from the defect's centre, with bonds to two Si", "HSE06": -0.91, "r²SCAN": -0.9, "PBEsol": -0.86}, {"member": "interstitial H, 1.4 Å into the amorphous SiO₂ from interface 2: O227, 2.5 Å from the defect's centre, with bonds to three Al"}, {"member": "interstitial H, 1.4 Å into the amorphous SiO₂ from interface 2: O90, 2.7 Å from the defect's centre, with bonds to three Al"}, {"member": "interstitial H, 0.3 Å into the amorphous SiO₂ from interface 2: O202, 4.0 Å from the defect's centre, with bonds to one Al and one Si", "note": "With the defect in charge −1, O227 lies 1.3 Å from its own site in the clean stack; 6 bonds beyond the defect's own atoms have formed or broken, so the changes include a rearrangement of the stack. Going by the potential at this atom in our DFT code's HSE06, a cell of twice the area would add +0.26 eV to its line.", "HSE06": -1.35, "r²SCAN": -1.34, "PBEsol": -1.28}, {"member": "interstitial H, 0.3 Å into the amorphous SiO₂ from interface 2: O227, 2.5 Å from the defect's centre, with bonds to three Al", "note": "With the defect in charge −1, O227 lies 1.3 Å from its own site in the clean stack; 6 bonds beyond the defect's own atoms have formed or broken, so the changes include a rearrangement of the stack.", "HSE06": -1.55, "r²SCAN": -1.54, "PBEsol": -1.46}, {"member": "interstitial H, 0.5 Å into the amorphous Al₂O₃ from interface 2: O74, 3.6 Å from the defect's centre, with bonds to three Al", "note": "With the defect in charge −1, 4 bonds beyond the defect's own atoms have formed or broken, so the changes include a rearrangement of the stack.", "HSE06": 0.42, "r²SCAN": 0.4, "PBEsol": 0.41}, {"member": "interstitial H, 1.5 Å into the amorphous Al₂O₃ from interface 2: O91, 3.6 Å from the defect's centre, with bonds to one Al and one Si", "HSE06": -0.61, "r²SCAN": -0.61, "PBEsol": -0.58}, {"member": "interstitial H, 2.2 Å into the amorphous Al₂O₃ from interface 2: O202, 4.7 Å from the defect's centre, with bonds to one Al and one Si", "note": "With the defect in charge −1, 5 bonds beyond the defect's own atoms have formed or broken, so the changes include a rearrangement of the stack.", "HSE06": -0.71, "r²SCAN": -0.71, "PBEsol": -0.68}, {"member": "interstitial H, 2.2 Å into the amorphous Al₂O₃ from interface 2: O89, 2.3 Å from the defect's centre, with bonds to three Al", "note": "With the defect in charge −1, 5 bonds beyond the defect's own atoms have formed or broken, so the changes include a rearrangement of the stack.", "HSE06": 0.32, "r²SCAN": 0.3, "PBEsol": 0.3}, {"member": "interstitial H, 5.4 Å into the amorphous Al₂O₃ from interface 2: O223, 2.5 Å from the defect's centre, with bonds to three Al", "note": "With the defect in charge −1, O223 lies 1.9 Å from its own site in the clean stack; 9 bonds beyond the defect's own atoms have formed or broken, so the changes include a rearrangement of the stack.", "HSE06": -1.4, "r²SCAN": -1.39, "PBEsol": -1.3}, {"member": "interstitial H, 5.4 Å into the amorphous Al₂O₃ from interface 2: O92, 3.7 Å from the defect's centre, with bonds to two Al", "note": "With the defect in charge −1, O223 lies 1.9 Å from its own site in the clean stack; 9 bonds beyond the defect's own atoms have formed or broken, so the changes include a rearrangement of the stack.", "HSE06": -0.25, "r²SCAN": -0.25, "PBEsol": -0.23}]}, {"quantity": "the change that the defect makes in an atom's O 1s binding energy, in eV, with the defect in charge +1", "methods_and_checks": ["XPS binding energies by ΔSCF in VASP 6.6.1, with plane waves to 420 eV and PAW potentials, in the screened hybrid HSE06, the meta-GGA r²SCAN and the GGA PBEsol, each self-consistent. A binding energy is the total energy with one core electron taken from one atom, less the ground state's, with the atoms held. The valence electrons relax about the hole. The hole is spherical and has no spin, and the other core electrons are frozen, so there are no multiplets, spin–orbit splittings, satellites or widths. The structures were relaxed beforehand in our DFT code's HSE06. The runs have the one k-point (¼, ¼, ¼). The electron leaves the cell, and the hole's periodic images are removed by this study's own solution of Komsa and Pasquarello's model, with the layers' calculated optical permittivities. That leaves a lone hole at its nearest interface, with the thick layer on each side going on for ever, and with any layer of under 8.5 Å between them as it is. No layer has free carriers. The defect has the lowest form that a search found near its site, from starts that were built by rule or proposed by learned potentials. It's named as it was built, and its bonds show what it became. Only a few of the added and near atoms have a hole. Most near ones were picked for a bond to an added atom or for the largest change of their potential in our DFT code, so they aren't typical. Each charge has the spin that a search for lower electronic states found in our DFT code, and keeps it with the hole. Of the charges that stayed at the defect, those given are up to three that HSE06 has lowest as the Fermi level crosses the gap of amorphous Al₂O₃, with the one at its top, and the neutral one of a bare O vacancy. None under −4 was tried, and those over +4 only for some impurities and added protons. The defect's own images are removed by that model too, with static permittivities, and its cell is lined up with the clean stack at the far atoms. Each binding energy is calculated as a difference from the same line in a gas, and put on an absolute scale by the measured O 1s at 539.9 eV in H₂O (as given in Huang, J. Chem. Theory Comput., 20, 7990, 2024). A shift uses no measured value. The valence edge of amorphous Al₂O₃ is its bulk's, at the layer's middle in the clean stack, in each functional's own bands, and a crystal's includes spin–orbit coupling. Its distance from this cell's last filled level is our DFT code's, with r²SCAN's for PBEsol. A measurement from the Fermi level is higher by that level's height over the edge. Against measurements, this study's HSE06 values (r²SCAN's at metals) were off on average by 0.32 eV (28.4%) in 55 shifts of atoms at interfaces or defects (with the right sign in 50 of the 51 of 0.3 eV or more), 0.33 eV (12.1%) in 16 shifts between layers (with the right sign in 16 of the 16 of 0.3 eV or more) and 0.42 eV (42% of a typical shift of 1 eV) in 38 lines counted from another element's or from a metal's Fermi level. Our marks are 25% with nine right signs in ten for each of the first two groups, and 0.5 eV for the third. By those, the first misses. Without GeO₂'s values, whose miss led us to change Ge's PAW file, the first group was 0.29 eV (26.6%) off, and the first misses. 49 more measured values have no calculated one. A measured peak's assignment to a bonding is itself often inferred, and some were measured on another shell, as Ga's and Ge's 3d. Of the shifts in the first two groups, O's 12 were 0.50 eV (32.1%) off. As a test of the frozen core, HSE06's shifts between gas molecules were set against all-electron ΔSCF in PySCF: O 1s was, on average over 15 shifts, 0.02 eV (1%) off. Each value is one atom's, in one small model, and atoms of one bonding differ by a few tenths of an eV in a glass. The core is frozen but for the hole."], "members": [{"member": "interstitial H, 3.3 Å into the amorphous SiO₂ from interface 2: O184, 3.6 Å from the defect's centre, with bonds to two Si", "HSE06": 0.79, "r²SCAN": 0.78, "PBEsol": 0.75}, {"member": "interstitial H, 3.3 Å into the amorphous SiO₂ from interface 2: O209, bonded to the added H, with bonds to two Si and one H", "HSE06": 4.45, "r²SCAN": 4.42, "PBEsol": 4.24}, {"member": "interstitial H, 1.9 Å into the amorphous SiO₂ from interface 2: O91, bonded to the added H, with bonds to one Al, one H and one Si", "HSE06": 4.12, "r²SCAN": 4.08, "PBEsol": 3.88}, {"member": "interstitial H, 1.5 Å into the amorphous SiO₂ from interface 2: O227, bonded to the added H, with bonds to two Al and one H", "note": "With the defect in charge +1, 4 bonds beyond the defect's own atoms have formed or broken, so the changes include a rearrangement of the stack. Another record of it has 1.87 in PBEsol.", "HSE06": 2.01, "r²SCAN": 1.99, "PBEsol": 1.88}, {"member": "interstitial H, 1.5 Å into the amorphous SiO₂ from interface 2: O90, 3.2 Å from the defect's centre, with bonds to three Al", "note": "With the defect in charge +1, 4 bonds beyond the defect's own atoms have formed or broken, so the changes include a rearrangement of the stack.", "HSE06": 0.25, "r²SCAN": 0.25, "PBEsol": 0.25}, {"member": "interstitial H, 1.5 Å into the amorphous SiO₂ from interface 2: O202, 3.5 Å from the defect's centre, with bonds to one Al and one Si", "note": "With the defect in charge +1, 4 bonds beyond the defect's own atoms have formed or broken, so the changes include a rearrangement of the stack.", "HSE06": 0.21, "r²SCAN": 0.21, "PBEsol": 0.21}, {"member": "interstitial H, 0.1 Å into the amorphous Al₂O₃ from interface 2: O202, bonded to the added H, with bonds to one Al, one H and one Si", "note": "With the defect in charge +1, 7 bonds beyond the defect's own atoms have formed or broken, so the changes include a rearrangement of the stack.", "HSE06": 2.41, "r²SCAN": 2.39, "PBEsol": 2.29}, {"member": "interstitial H, 0.1 Å into the amorphous Al₂O₃ from interface 2: O89, 3.9 Å from the defect's centre, with bonds to three Al", "note": "With the defect in charge +1, 7 bonds beyond the defect's own atoms have formed or broken, so the changes include a rearrangement of the stack.", "HSE06": 1.39, "r²SCAN": 1.37, "PBEsol": 1.32}, {"member": "interstitial H, 0.4 Å into the amorphous Al₂O₃ from interface 2: O74, bonded to the added H, with bonds to two Al and one H", "HSE06": 3.76, "r²SCAN": 3.73, "PBEsol": 3.53}, {"member": "interstitial H, 4.0 Å into the amorphous Al₂O₃ from interface 2: O89, bonded to the added H, with bonds to two Al and one H", "HSE06": 3.83, "r²SCAN": 3.78, "PBEsol": 3.56}, {"member": "interstitial H, 5.1 Å into the amorphous Al₂O₃ from interface 2: O223, 4.2 Å from the defect's centre, with bonds to three Al", "note": "With the defect in charge +1, 4 bonds beyond the defect's own atoms have formed or broken, so the changes include a rearrangement of the stack.", "HSE06": 0.41, "r²SCAN": 0.41, "PBEsol": 0.38}, {"member": "interstitial H, 5.1 Å into the amorphous Al₂O₃ from interface 2: O92, bonded to the added H, with bonds to two Al and one H", "note": "With the defect in charge +1, 4 bonds beyond the defect's own atoms have formed or broken, so the changes include a rearrangement of the stack.", "HSE06": 2.47, "r²SCAN": 2.46, "PBEsol": 2.3}], "agreement": {"margin": 0.1, "all methods": {"on_each_member's_sign": {"agree": 12, "disagree": 0}, "on_each_pair's_order": {"agree": 63, "disagree": 0, "too_close_to_tell": 3}}, "r²SCAN against HSE06": {"on_each_member's_sign": {"agree": 12, "disagree": 0}, "on_each_pair's_order": {"agree": 63, "disagree": 0, "too_close_to_tell": 3}, "mean_difference": -0.0192, "mean_absolute_difference_as_percent_of_the_mean_size": 0.9, "mean_absolute_difference_in_changes_between_members_as_percent_of_their_mean_size": 1.0}, "PBEsol against HSE06": {"on_each_member's_sign": {"agree": 12, "disagree": 0}, "on_each_pair's_order": {"agree": 63, "disagree": 0, "too_close_to_tell": 3}, "mean_difference": -0.126, "mean_absolute_difference_as_percent_of_the_mean_size": 5.8, "mean_absolute_difference_in_changes_between_members_as_percent_of_their_mean_size": 6.2}}}, {"quantity": "the change that the defect makes in an atom's Al 2p binding energy, in eV, with the defect in charge +1", "methods_and_checks": ["XPS binding energies by ΔSCF in VASP 6.6.1, with plane waves to 420 eV and PAW potentials, in the screened hybrid HSE06, the meta-GGA r²SCAN and the GGA PBEsol, each self-consistent. A binding energy is the total energy with one core electron taken from one atom, less the ground state's, with the atoms held. The valence electrons relax about the hole. The hole is spherical and has no spin, and the other core electrons are frozen, so there are no multiplets, spin–orbit splittings, satellites or widths. The structures were relaxed beforehand in our DFT code's HSE06. The runs have the one k-point (¼, ¼, ¼). The electron leaves the cell, and the hole's periodic images are removed by this study's own solution of Komsa and Pasquarello's model, with the layers' calculated optical permittivities. That leaves a lone hole at its nearest interface, with the thick layer on each side going on for ever, and with any layer of under 8.5 Å between them as it is. No layer has free carriers. The defect has the lowest form that a search found near its site, from starts that were built by rule or proposed by learned potentials. It's named as it was built, and its bonds show what it became. Only a few of the added and near atoms have a hole. Most near ones were picked for a bond to an added atom or for the largest change of their potential in our DFT code, so they aren't typical. Each charge has the spin that a search for lower electronic states found in our DFT code, and keeps it with the hole. Of the charges that stayed at the defect, those given are up to three that HSE06 has lowest as the Fermi level crosses the gap of amorphous Al₂O₃, with the one at its top, and the neutral one of a bare O vacancy. None under −4 was tried, and those over +4 only for some impurities and added protons. The defect's own images are removed by that model too, with static permittivities, and its cell is lined up with the clean stack at the far atoms. Each binding energy is calculated as a difference from the same line in a gas, and put on an absolute scale by the measured Al 2p at 79.33 eV in Al(C₅H₇O₂)₃ (as given in Schaaf, Lawrence Berkeley Laboratory preprint LBL-4176, 1975, on an old scale that is probably about 0.2 eV low). A shift uses no measured value. The valence edge of amorphous Al₂O₃ is its bulk's, at the layer's middle in the clean stack, in each functional's own bands, and a crystal's includes spin–orbit coupling. Its distance from this cell's last filled level is our DFT code's, with r²SCAN's for PBEsol. A measurement from the Fermi level is higher by that level's height over the edge. Against measurements, this study's HSE06 values (r²SCAN's at metals) were off on average by 0.32 eV (28.4%) in 55 shifts of atoms at interfaces or defects (with the right sign in 50 of the 51 of 0.3 eV or more), 0.33 eV (12.1%) in 16 shifts between layers (with the right sign in 16 of the 16 of 0.3 eV or more) and 0.42 eV (42% of a typical shift of 1 eV) in 38 lines counted from another element's or from a metal's Fermi level. Our marks are 25% with nine right signs in ten for each of the first two groups, and 0.5 eV for the third. By those, the first misses. Without GeO₂'s values, whose miss led us to change Ge's PAW file, the first group was 0.29 eV (26.6%) off, and the first misses. 49 more measured values have no calculated one. A measured peak's assignment to a bonding is itself often inferred, and some were measured on another shell, as Ga's and Ge's 3d. As a test of the frozen core, HSE06's shifts between gas molecules were set against all-electron ΔSCF in PySCF: Al 2p was, on average over 2 shifts, 0.15 eV (12%) off. Each value is one atom's, in one small model, and atoms of one bonding differ by a few tenths of an eV in a glass. The core is frozen but for the hole."], "members": [{"member": "interstitial H, 1.9 Å into the amorphous SiO₂ from interface 2: Al27, 4.7 Å from the defect's centre, with bonds to four O", "HSE06": 0.34, "r²SCAN": 0.34, "PBEsol": 0.34}, {"member": "interstitial H, 1.9 Å into the amorphous SiO₂ from interface 2: Al48, 2.5 Å from the defect's centre, with bonds to four O", "HSE06": 1.55, "r²SCAN": 1.52, "PBEsol": 1.45}, {"member": "interstitial H, 1.5 Å into the amorphous SiO₂ from interface 2: Al48, 2.3 Å from the defect's centre, with bonds to four O", "note": "With the defect in charge +1, 4 bonds beyond the defect's own atoms have formed or broken, so the changes include a rearrangement of the stack.", "HSE06": 0.48, "r²SCAN": 0.47, "PBEsol": 0.47}, {"member": "interstitial H, 0.1 Å into the amorphous Al₂O₃ from interface 2: Al5, 4.6 Å from the defect's centre, with bonds to five O", "note": "With the defect in charge +1, 7 bonds beyond the defect's own atoms have formed or broken, so the changes include a rearrangement of the stack.", "HSE06": 0.63, "r²SCAN": 0.64, "PBEsol": 0.59}, {"member": "interstitial H, 0.4 Å into the amorphous Al₂O₃ from interface 2: Al1, 2.4 Å from the defect's centre, with bonds to four O", "HSE06": 1.5, "r²SCAN": 1.48, "PBEsol": 1.41}, {"member": "interstitial H, 0.4 Å into the amorphous Al₂O₃ from interface 2: Al17, 4.4 Å from the defect's centre, with bonds to four O", "HSE06": 0.42, "r²SCAN": 0.42, "PBEsol": 0.39}, {"member": "interstitial H, 4.0 Å into the amorphous Al₂O₃ from interface 2: Al43, 2.3 Å from the defect's centre, with bonds to four O", "HSE06": 1.52, "r²SCAN": 1.49, "PBEsol": 1.42}, {"member": "interstitial H, 4.0 Å into the amorphous Al₂O₃ from interface 2: Al5, 3.6 Å from the defect's centre, with bonds to four O", "HSE06": 0.58, "r²SCAN": 0.57, "PBEsol": 0.55}, {"member": "interstitial H, 5.1 Å into the amorphous Al₂O₃ from interface 2: Al16, 3.9 Å from the defect's centre, with bonds to four O", "note": "With the defect in charge +1, 4 bonds beyond the defect's own atoms have formed or broken, so the changes include a rearrangement of the stack.", "HSE06": 0.33, "r²SCAN": 0.33, "PBEsol": 0.32}], "agreement": {"margin": 0.1, "all methods": {"on_each_member's_sign": {"agree": 9, "disagree": 0}, "on_each_pair's_order": {"agree": 27, "disagree": 0, "too_close_to_tell": 9}}, "r²SCAN against HSE06": {"on_each_member's_sign": {"agree": 9, "disagree": 0}, "on_each_pair's_order": {"agree": 27, "disagree": 0, "too_close_to_tell": 9}, "mean_difference": -0.01, "mean_absolute_difference_as_percent_of_the_mean_size": 1.5, "mean_absolute_difference_in_changes_between_members_as_percent_of_their_mean_size": 2.8}, "PBEsol against HSE06": {"on_each_member's_sign": {"agree": 9, "disagree": 0}, "on_each_pair's_order": {"agree": 27, "disagree": 0, "too_close_to_tell": 9}, "mean_difference": -0.0456, "mean_absolute_difference_as_percent_of_the_mean_size": 5.6, "mean_absolute_difference_in_changes_between_members_as_percent_of_their_mean_size": 7.8}}}, {"quantity": "the change that the defect makes in an atom's Al 2p binding energy, in eV, with the defect in charge −1", "methods_and_checks": ["XPS binding energies by ΔSCF in VASP 6.6.1, with plane waves to 420 eV and PAW potentials, in the screened hybrid HSE06, the meta-GGA r²SCAN and the GGA PBEsol, each self-consistent. A binding energy is the total energy with one core electron taken from one atom, less the ground state's, with the atoms held. The valence electrons relax about the hole. The hole is spherical and has no spin, and the other core electrons are frozen, so there are no multiplets, spin–orbit splittings, satellites or widths. The structures were relaxed beforehand in our DFT code's HSE06. The runs have the one k-point (¼, ¼, ¼). The electron leaves the cell, and the hole's periodic images are removed by this study's own solution of Komsa and Pasquarello's model, with the layers' calculated optical permittivities. That leaves a lone hole at its nearest interface, with the thick layer on each side going on for ever, and with any layer of under 8.5 Å between them as it is. No layer has free carriers. The defect has the lowest form that a search found near its site, from starts that were built by rule or proposed by learned potentials. It's named as it was built, and its bonds show what it became. Only a few of the added and near atoms have a hole. Most near ones were picked for a bond to an added atom or for the largest change of their potential in our DFT code, so they aren't typical. Each charge has the spin that a search for lower electronic states found in our DFT code, and keeps it with the hole. Of the charges that stayed at the defect, those given are up to three that HSE06 has lowest as the Fermi level crosses the gap of amorphous Al₂O₃, with the one at its top, and the neutral one of a bare O vacancy. None under −4 was tried, and those over +4 only for some impurities and added protons. The defect's own images are removed by that model too, with static permittivities, and its cell is lined up with the clean stack at the far atoms. Each binding energy is calculated as a difference from the same line in a gas, and put on an absolute scale by the measured Al 2p at 79.33 eV in Al(C₅H₇O₂)₃ (as given in Schaaf, Lawrence Berkeley Laboratory preprint LBL-4176, 1975, on an old scale that is probably about 0.2 eV low). A shift uses no measured value. The valence edge of amorphous Al₂O₃ is its bulk's, at the layer's middle in the clean stack, in each functional's own bands, and a crystal's includes spin–orbit coupling. Its distance from this cell's last filled level is our DFT code's, with r²SCAN's for PBEsol. A measurement from the Fermi level is higher by that level's height over the edge. Against measurements, this study's HSE06 values (r²SCAN's at metals) were off on average by 0.32 eV (28.4%) in 55 shifts of atoms at interfaces or defects (with the right sign in 50 of the 51 of 0.3 eV or more), 0.33 eV (12.1%) in 16 shifts between layers (with the right sign in 16 of the 16 of 0.3 eV or more) and 0.42 eV (42% of a typical shift of 1 eV) in 38 lines counted from another element's or from a metal's Fermi level. Our marks are 25% with nine right signs in ten for each of the first two groups, and 0.5 eV for the third. By those, the first misses. Without GeO₂'s values, whose miss led us to change Ge's PAW file, the first group was 0.29 eV (26.6%) off, and the first misses. 49 more measured values have no calculated one. A measured peak's assignment to a bonding is itself often inferred, and some were measured on another shell, as Ga's and Ge's 3d. As a test of the frozen core, HSE06's shifts between gas molecules were set against all-electron ΔSCF in PySCF: Al 2p was, on average over 2 shifts, 0.15 eV (12%) off. Each value is one atom's, in one small model, and atoms of one bonding differ by a few tenths of an eV in a glass. The core is frozen but for the hole."], "members": [{"member": "interstitial H, 1.4 Å into the amorphous SiO₂ from interface 2: Al48, bonded to the added H, with bonds to three O and one H"}, {"member": "interstitial H, 0.3 Å into the amorphous SiO₂ from interface 2: Al48, bonded to the added H, with bonds to three O and one H", "note": "With the defect in charge −1, O227 lies 1.3 Å from its own site in the clean stack; 6 bonds beyond the defect's own atoms have formed or broken, so the changes include a rearrangement of the stack.", "HSE06": -1.24, "r²SCAN": -1.23, "PBEsol": -1.19}, {"member": "interstitial H, 0.5 Å into the amorphous Al₂O₃ from interface 2: Al1, 4.8 Å from the defect's centre, with bonds to four O", "note": "With the defect in charge −1, 4 bonds beyond the defect's own atoms have formed or broken, so the changes include a rearrangement of the stack. Going by the potential at this atom in our DFT code's HSE06, a cell of twice the area would add +0.19 eV to its line.", "HSE06": -0.34, "r²SCAN": -0.34, "PBEsol": -0.32}, {"member": "interstitial H, 0.5 Å into the amorphous Al₂O₃ from interface 2: Al17, bonded to the added H, with bonds to four O and one H", "note": "With the defect in charge −1, 4 bonds beyond the defect's own atoms have formed or broken, so the changes include a rearrangement of the stack.", "HSE06": -1.02, "r²SCAN": -1.01, "PBEsol": -1.0}, {"member": "interstitial H, 1.5 Å into the amorphous Al₂O₃ from interface 2: Al27, bonded to the added H, with bonds to five O and one H", "HSE06": -0.93, "r²SCAN": -0.91, "PBEsol": -0.91}, {"member": "interstitial H, 1.5 Å into the amorphous Al₂O₃ from interface 2: Al48, 3.6 Å from the defect's centre, with bonds to four O", "HSE06": -0.78, "r²SCAN": -0.76, "PBEsol": -0.72}, {"member": "interstitial H, 2.2 Å into the amorphous Al₂O₃ from interface 2: Al5, bonded to the added H, with bonds to four O and one H", "note": "With the defect in charge −1, 5 bonds beyond the defect's own atoms have formed or broken, so the changes include a rearrangement of the stack. Going by the potential at this atom in our DFT code's HSE06, a cell of twice the area would add +0.10 eV to its line. With the defect in charge −1, 5 bonds beyond the defect's own atoms have formed or broken, so the changes include a rearrangement of the stack. Another record of it has -0.95 in HSE06. Another record of it has -0.93 in PBEsol.", "r²SCAN": -0.94, "PBEsol": -0.94}, {"member": "interstitial H, 2.2 Å into the amorphous Al₂O₃ from interface 2: Al43, 3.1 Å from the defect's centre, with bonds to four O", "note": "With the defect in charge −1, 5 bonds beyond the defect's own atoms have formed or broken, so the changes include a rearrangement of the stack.", "HSE06": 0.06, "r²SCAN": 0.06, "PBEsol": 0.04}, {"member": "interstitial H, 5.4 Å into the amorphous Al₂O₃ from interface 2: Al16, bonded to the added H, with bonds to three O and one H", "note": "With the defect in charge −1, O223 lies 1.9 Å from its own site in the clean stack; 9 bonds beyond the defect's own atoms have formed or broken, so the changes include a rearrangement of the stack.", "HSE06": -1.27, "r²SCAN": -1.25, "PBEsol": -1.18}]}]}